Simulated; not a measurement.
{"formula": "Cs3VO(CO3)(O2)2", "space_group": "Cm", "property": "elastic stiffness", "method": {"name": "r²SCAN, from the stresses under strains of about 1% with the atoms relaxed, at 0 K", "program": "dft", "known_error": "In our tests of r²SCAN on semiconductors and insulators without moments, the bulk modulus was typically 6% from the measured one (167 crystals), and the shear modulus 4%, mostly too high (57)."}, "notes": ["The constants are the independent ones, in Voigt's notation, with x along a and y in the plane of a and b.", "The first three moduli are a polycrystal's, as Hill's means of Reuss's and Voigt's bounds, and they give the sound speeds and the Debye temperature. The hydrostatic bulk modulus is a single crystal's, in the limit of zero pressure. The minimum conductivity is Cahill's estimate of what vibrations alone would carry in the same solid fully disordered, at high temperature, and isn't the crystal's.", "An elastically stable crystal can still have unstable vibrations.", "The remaining notes are on the crystal's structure and ground state.", "In a chromate or an alkali metal's vanadate, the gap in r²SCAN can be too wide, as four were by 15 to 23% in our tests."], "values": {"bulk_modulus_GPa": 25.8, "shear_modulus_GPa": 9.1, "young_modulus_GPa": 24.5, "poisson_ratio": 0.34, "elastically_stable": true, "elastic_constants_GPa": {"C11": 34.8, "C12": 16.9, "C13": 17.6, "C22": 38.3, "C23": 25.1, "C33": 42.9, "C44": 12.9, "C55": 10.8, "C66": 5.5, "C15": -0.5, "C25": -1.0, "C35": -1.0, "C46": -1.0}, "density_g_per_cm3": 3.97, "hydrostatic_bulk_modulus_GPa": 25.4, "bulk_modulus_bounds_GPa": [25.4, 26.1], "shear_modulus_bounds_GPa": [8.7, 9.6], "universal_anisotropy_index": 0.55, "bulk_over_shear_modulus": 2.82, "young_moduli_along_x_y_z_GPa": [25.7, 22.0, 24.9], "linear_compressibilities_along_x_y_z_per_TPa": [18.4, 12.5, 8.53], "longitudinal_sound_speed_km_per_s": 3.09, "transverse_sound_speed_km_per_s": 1.52, "mean_sound_speed_km_per_s": 1.71, "debye_temperature_K": 190, "minimum_lattice_thermal_conductivity_W_per_m_K": 0.48}, "structure": {"cell": {"a": 9.45, "b": 10.113, "c": 6.18, "beta": 123.3}, "sites": [["Cs", "2a", 0, 0, 0], ["Cs", "4b", 0.0321, 0.2808, 0.5468], ["V", "2a", 0.4038, 0, 0.9144], ["C", "2a", 0.7264, 0, 0.2418], ["O", "2a", 0.3001, 0, 0.6001], ["O", "2a", 0.634, 0, 0.3353], ["O", "2a", 0.6404, 0, 0.9857], ["O", "2a", 0.8855, 0, 0.3765], ["O", "4b", 0.2978, 0.127, -0.003], ["O", "4b", 0.4258, 0.1896, 0.9728]], "relaxed_in": "r²SCAN", "starting_structure": "a measured one from the Crystallography Open Database"}, "ground_state": {"method": "r²SCAN", "program": "dft", "energy_above_hull_meV_per_atom": 48, "magnetic_order": "none"}, "run_times": {"this_property": ["r²SCAN relaxation in a fixed cell for the elastic constants, 9 runs (13 atoms, 75 k-points): from 10 s (2 steps) to 25 s (7 steps) on 16 vCPUs (AMD EPYC), summing to 3.0 min."]}}